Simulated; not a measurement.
{"formula": "Ba2LaRuO6", "space_group": "R-3", "property": "effective masses", "method": {"name": "r²SCAN without spin–orbit coupling or phonons, as the bare bands' conductivity masses, averaged over each edge's carriers at 300 K", "program": "The DFT code and BoltzTraP2 26.3.1", "known_error": "We have no test on magnets or on bands as narrow as its holes', whose masses depend strongly on the functional, and whose real carriers often hop as small polarons."}, "notes": ["A carrier's mass is the harmonic mean over directions.", "The distance to the next band is the least at one k-point, among the states within 0.1 eV of the edge.", "The masses are averaged over magnetic domains.", "The moments are held in their order, which a real crystal may have lost at 300 K. Another order, even of nearly the same energy, can halve or double a heavy mass.", "The remaining notes are on the crystal's structure and ground state.", "A measured crystal that otherwise matches it is reported with a distortion to a lower symmetry, which the calculated one lacks.", "r²SCAN can choose the wrong magnetic order, or give one to a crystal that really has none."], "caution": "Some of these results are doubtful; see the notes after them.", "values": {"electron_mass_mₑ": 1.1, "electron_masses_by_direction_mₑ": {"in the ab plane": 1.1, "along c": 1.1}, "electron_density_of_states_mass_mₑ": 1.8, "effective_density_of_conduction_states_at_300_K_per_cm3": 6.1e+19, "distance_to_the_next_conduction_band_of_its_spin_eV": 0.39, "hole_mass_mₑ": 3.2, "hole_masses_by_direction_mₑ": {"in the ab plane": 3.4, "along c": 3.0}, "hole_density_of_states_mass_mₑ": 4.1, "effective_density_of_valence_states_at_300_K_per_cm3": 2.1e+20, "distance_to_the_next_valence_band_of_its_spin_eV": 0.18}, "structure": {"cell": {"a": 6.085, "c": 14.678}, "sites": [["Ba", "6c", 0, 0, 0.2519], ["La", "3a", 0, 0, 0], ["Ru", "3b", 0, 0, 0.5], ["O", "18f", 0.0334, 0.4721, 0.2434]], "relaxed_in": "r²SCAN", "starting_structure": "a calculated one from the Materials Project"}, "ground_state": {"method": "r²SCAN", "program": "dft", "energy_above_hull_meV_per_atom": 0, "magnetic_order": "antiferromagnetic"}, "notes_on_the_results": {"notes": ["The gap of these bands, 1.16 eV, is well under HSE06's, 2.43, so their edges may be other states than the real ones, or have other shapes.", "The magnetic cell is twice as large as the crystal's primitive cell. That folds the bands, so the next band can be the same one, brought from another wavevector.", "The remaining notes are on the crystal's structure and ground state.", "Without a U, the gap in r²SCAN of a compound with moments on an open d shell can be several times too narrow.", "The ground state leaves out spin–orbit coupling, which is strong on Ru, and can change or remove the moments, and with them the order and any gap."]}, "run_times": {"this_property": ["r²SCAN single point with band energies, 5 runs (20 atoms, 108 k-points, spin-polarised): from 29 s (bands at 91 k-points) to 52 s (bands at 320 k-points) on 16 vCPUs (AMD EPYC), summing to 3.6 min.", "BoltzTraP2, band interpolation and Boltzmann transport (20 atoms, 12 bands, 613 irreducible k-points): 15 s on 4 vCPUs (AMD EPYC).", "Together these used 59 vCPU-minutes."]}}